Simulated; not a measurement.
{"material": "amorphous SiO₂/largely crystalline HfO₂ with an oxide layer of 75% Zr and 25% Sn", "family": "dipole layers between amorphous silica and largely crystalline hafnia", "design": {"dopant": "Zr", "codopant": "Sn", "share": 25}, "added_cations_1e14_per_cm2": {"Sn": 1.81, "Zr": 5.44}, "method": "Learned potentials made this structure. NEP89 quenched the two films, and PET-MAD relaxed them, and then, with every mass set to 25 u, melted the middle of the stack at 5000 K, held it at 3200 K for 4.5 ps, cooled it to 1400 K in 9 ps and then to 100 K, and relaxed it. r²SCAN at 500 eV (PAW, Γ point, dipole correction) then relaxed it for up to 12 steps, towards 0.12 eV/Å. Atoms tagged 0 stayed where the potentials put them, and those tagged 2 moved as one body. The undoped stacks' and crystalline oxides' values were calculated beforehand in the DFT code, with the same PAW files. A threshold shift is the vacuum step of a blank, which is the same stack with a layer of HfO₂, less this stack's.", "check_against_measurements": "This method missed its check: for six elements, differences between mean shifts were 0.32 V off, where 0.25 was allowed and predicting no change gives 0.44. That supports a large change's direction, and not its size. The other quantities are unchecked. No measured shift was compared for Sn. No measured shift was compared for Zr.", "limits": "There is no silicon channel, gate metal or fixed charge, and the layer was put at the interface by hand. The potentials have no explicit long-range electrostatics. PET-MAD's energies favour large dipoles more than r²SCAN's do, so it probably exaggerates differences between layers. The slab's free faces can set its gap. The melt's height is fixed by an assumed volume for each oxide, which the added thickness mostly repeats.", "note": "This is one small glass. Its step scatters from glass to glass by 0.6 to 1.2 V, depending on the layer, so only the mean of many is a prediction. A state's shares are as the DFT code divides it among the atoms, and another division would give other shares.", "zero_of_the_shifts": "The blank only adds HfO₂ to HfO₂, which should shift nothing, yet its vacuum step lies 0.26 ± 0.05 V from that of the stack with no layer, for an unknown cause. So the zero of these shifts is unsure by about that much, and those from the blank were mostly more negative than the measured ones. This layer's mean shift is negative from the blank and positive from the stack with no layer, so the calculation doesn't show which way it moves a threshold.", "threshold_shift_of_all_cells_V": {"mean": -0.15, "standard_error": 0.069, "cells": 124, "mean_from_the_stack_with_no_layer": 0.107}, "r2SCAN": {"vacuum_step_hafnia_less_silica_eV": -0.577, "slab_gap_eV": 3.676, "highest_filled_state_shares": {"O": 0.95, "Si": 0.0, "Hf": 0.05, "Zr": 0.0, "Sn": 0.0}, "lowest_empty_state_shares": {"O": 0.47, "Si": 0.01, "Hf": 0.06, "Zr": 0.3, "Sn": 0.16}, "threshold_shift_V": -0.983, "largest_force_left_eV_per_angstrom": 0.1, "dopants": {"Sn": {"effective_coordination_number": 4.98, "oxygen_bond_angstrom": 2.033, "share_of_its_oxygens_on_Si": 0.09, "share_of_its_oxygens_on_Hf": 0.36}, "Zr": {"effective_coordination_number": 4.89, "oxygen_bond_angstrom": 2.069, "share_of_its_oxygens_on_Si": 0.37, "share_of_its_oxygens_on_Hf": 0.44}}, "Si_O_Si_bridges": 42, "oxygens_on_one_Si": 12, "O_O_bonds": 0}, "structure_from_the_learned_potentials": {"cell_angstrom": [10.5, 10.5, 29.0], "elements": "O O Si O O O O Si Si O O Si O O O Si O O Si Si Si O O Si O O O Si O O Si Si O O O O O Si Si O O O Si Si O O Si O O Si O O O O O O O O O Si O Si Si O O O O Si Si O O Si O Hf O Hf O Hf Hf O O Hf Hf O O O O Hf O O O O O O O Hf O Hf O Hf O Hf O O Hf O O Hf O O O Hf O Hf O O O O O Hf O O O Hf O O O O Hf Hf O Hf Hf Hf O O O Hf O O O O O Hf O O Zr O Zr Zr Zr O Zr O Sn O O O O O Sn O O O Zr O O O", "tags": "011101000101001110010010000011001100010010101110111010100001101011110111112211121121222211222112111112122111222222221111121112121221121222211222111111111111111111111111", "positions_angstrom": [[2.293, 9.936, 7.194], [8.019, 0.701, 9.756], [4.859, 9.12, 10.92], [2.307, 5.673, 10.506], [10.026, 10.475, 7.399], [2.171, 7.847, 11.636], [7.614, 9.796, 6.09], [3.198, 8.731, 6.6], [0.568, 2.601, 8.667], [3.296, 2.923, 13.597], [9.346, 1.275, 5.302], [6.395, 3.052, 19.19], [1.461, 1.271, 8.675], [9.196, 4.045, 5.434], [5.481, 3.521, 12.476], [6.565, 6.583, 9.78], [1.576, 9.996, 17.87], [6.15, 9.936, 8.246], [1.002, 10.329, 8.094], [6.861, 4.123, 11.859], [3.392, 6.002, 7.476], [3.493, 7.612, 7.753], [7.658, 4.419, 13.241], [0.441, 7.893, 5.8], [5.853, 1.203, 6.284], [0.282, 7.858, 7.441], [1.754, 5.787, 7.542], [6.083, 5.442, 6.742], [8.068, 7.162, 10.025], [5.743, 10.478, 10.706], [0.398, 6.431, 8.252], [9.341, 2.633, 6.223], [6.453, 5.307, 10.809], [3.508, 3.429, 10.868], [2.081, 8.043, 5.528], [0.166, 2.857, 7.125], [4.703, 9.292, 6.118], [2.866, 4.369, 9.725], [6.062, 10.117, 6.63], [10.09, 9.16, 5.218], [0.982, 2.474, 17.321], [6.029, 2.026, 8.745], [2.291, 6.282, 12.009], [9.2, 10.286, 5.994], [0.98, 9.427, 9.507], [1.519, 3.757, 9.161], [2.026, 9.216, 10.729], [9.614, 5.577, 7.656], [9.424, 1.209, 11.875], [3.899, 3.842, 12.405], [9.813, 2.597, 9.655], [6.267, 6.156, 8.184], [7.207, 8.764, 16.238], [4.55, 5.86, 6.275], [3.549, 5.439, 12.638], [10.116, 6.56, 5.288], [7.469, 5.895, 5.968], [5.995, 3.833, 6.745], [8.076, 2.392, 7.203], [6.457, 0.561, 9.384], [4.431, 9.102, 12.488], [9.087, 5.544, 6.079], [8.73, 1.892, 10.594], [3.85, 4.76, 8.446], [9.73, 8.51, 11.706], [3.489, 9.431, 10.088], [5.54, 7.748, 10.331], [9.447, 7.118, 10.898], [6.465, 2.39, 7.228], [7.648, 2.987, 11.044], [0.11, 6.744, 9.796], [10.154, 5.385, 13.374], [6.247, 4.461, 19.982], [8.644, 7.192, 16.445], [4.697, 0.511, 21.772], [8.189, 1.773, 23.351], [5.54, 4.208, 15.347], [4.732, 5.99, 19.636], [2.835, 3.368, 18.156], [6.435, 2.924, 23.78], [7.341, 0.176, 18.008], [5.0, 5.947, 16.292], [9.935, 4.358, 22.249], [9.865, 10.028, 20.106], [4.696, 5.761, 21.767], [9.942, 0.482, 23.725], [1.186, 0.516, 21.768], [4.691, 7.02, 23.348], [4.653, 9.983, 18.165], [10.305, 7.255, 19.915], [9.944, 8.174, 23.778], [8.192, 8.489, 21.965], [4.694, 8.488, 21.96], [3.063, 4.613, 20.118], [10.03, 1.955, 19.463], [4.69, 1.773, 23.351], [6.837, 2.001, 15.326], [8.59, 6.368, 19.669], [9.414, 3.373, 16.064], [8.282, 0.836, 19.657], [6.414, 9.801, 20.155], [1.186, 1.774, 23.35], [3.191, 2.677, 16.27], [1.186, 3.24, 21.958], [1.188, 7.024, 23.345], [2.899, 9.874, 20.112], [8.98, 10.076, 14.349], [9.887, 3.61, 18.155], [6.446, 0.483, 23.723], [4.689, 3.235, 21.956], [2.938, 5.731, 23.71], [9.942, 9.61, 22.252], [8.185, 5.766, 21.768], [2.937, 4.354, 22.246], [8.186, 3.239, 21.96], [1.18, 5.764, 21.765], [8.364, 7.953, 18.296], [2.766, 1.814, 19.469], [9.809, 4.654, 20.085], [3.101, 8.648, 18.428], [6.513, 7.04, 19.725], [2.939, 8.171, 23.776], [7.827, 2.912, 18.45], [4.644, 0.798, 19.68], [1.924, 7.179, 17.608], [6.44, 5.731, 23.724], [4.862, 7.463, 17.838], [6.439, 8.173, 23.782], [6.49, 8.75, 18.398], [6.445, 9.606, 22.254], [8.197, 0.516, 21.77], [1.053, 0.583, 19.589], [1.354, 6.082, 19.685], [6.438, 4.358, 22.251], [9.579, 0.437, 16.815], [9.937, 2.925, 23.778], [2.939, 0.482, 23.719], [8.191, 7.021, 23.352], [2.938, 2.922, 23.776], [5.012, 2.538, 18.472], [7.026, 6.006, 15.986], [1.191, 8.49, 21.954], [9.936, 5.732, 23.72], [2.942, 9.606, 22.251], [1.147, 6.198, 13.23], [1.205, 4.628, 18.355], [3.096, 10.024, 13.681], [2.156, 8.913, 15.046], [10.128, 10.187, 12.786], [1.687, 6.8, 15.647], [7.824, 0.222, 15.95], [6.481, 1.823, 20.266], [7.733, 4.166, 15.183], [1.076, 0.752, 14.492], [0.626, 9.988, 16.064], [4.251, 4.975, 17.862], [3.1, 7.235, 19.893], [4.395, 0.511, 14.679], [0.05, 3.831, 13.584], [9.363, 5.91, 14.721], [4.751, 2.404, 15.066], [3.63, 6.718, 15.214], [10.406, 8.082, 15.951], [1.695, 10.236, 12.007], [1.01, 3.011, 15.28], [9.456, 5.872, 11.961], [1.522, 4.841, 15.692], [8.999, 5.565, 17.772]]}, "structure_after_r2SCAN": {"cell_angstrom": [10.5, 10.5, 29.0], "elements": "O O Si O O O O Si Si O O Si O O O Si O O Si Si Si O O Si O O O Si O O Si Si O O O O O Si Si O O O Si Si O O Si O O Si O O O O O O O O O Si O Si Si O O O O Si Si O O Si O Hf O Hf O Hf Hf O O Hf Hf O O O O Hf O O O O O O O Hf O Hf O Hf O Hf O O Hf O O Hf O O O Hf O Hf O O O O O Hf O O O Hf O O O O Hf Hf O Hf Hf Hf O O O Hf O O O O O Hf O O Zr O Zr Zr Zr O Zr O Sn O O O O O Sn O O O Zr O O O", "tags": "011101000101001110010010000011001100010010101110111010100001101011110111112211121121222211222112111112122111222222221111121112121221121222211222111111111111111111111111", "positions_angstrom": [[2.293, 9.936, 7.194], [8.086, 0.71, 9.645], [4.965, 9.139, 10.871], [2.334, 5.656, 10.42], [10.026, 10.475, 7.399], [2.368, 7.865, 11.455], [7.614, 9.796, 6.09], [3.198, 8.731, 6.6], [0.568, 2.601, 8.667], [3.294, 2.909, 13.434], [9.346, 1.275, 5.302], [6.616, 3.326, 18.505], [1.461, 1.271, 8.675], [9.196, 4.045, 5.434], [5.521, 3.49, 12.432], [6.604, 6.569, 9.766], [1.73, 10.186, 17.443], [6.15, 9.936, 8.246], [1.002, 10.329, 8.094], [6.922, 4.104, 11.842], [3.392, 6.002, 7.476], [3.493, 7.612, 7.753], [7.779, 4.37, 13.171], [0.441, 7.893, 5.8], [5.853, 1.203, 6.284], [0.282, 7.858, 7.441], [1.754, 5.787, 7.542], [6.083, 5.442, 6.742], [8.106, 7.167, 9.949], [5.888, 10.478, 10.72], [0.398, 6.431, 8.252], [9.341, 2.633, 6.223], [6.509, 5.304, 10.803], [3.562, 3.379, 10.767], [2.081, 8.043, 5.528], [0.166, 2.857, 7.125], [4.703, 9.292, 6.118], [2.874, 4.338, 9.681], [6.062, 10.117, 6.63], [10.09, 9.16, 5.218], [1.22, 2.459, 17.253], [6.029, 2.026, 8.745], [2.427, 6.32, 11.876], [9.2, 10.286, 5.994], [1.056, 9.419, 9.482], [1.522, 3.748, 9.141], [2.206, 9.244, 10.61], [9.614, 5.577, 7.656], [9.5, 1.256, 11.753], [3.946, 3.829, 12.28], [9.788, 2.688, 9.601], [6.267, 6.156, 8.184], [7.308, 8.912, 15.735], [4.55, 5.86, 6.275], [3.66, 5.431, 12.48], [10.116, 6.56, 5.288], [7.469, 5.895, 5.968], [5.995, 3.833, 6.745], [8.076, 2.392, 7.203], [6.506, 0.569, 9.358], [4.503, 9.124, 12.417], [9.087, 5.544, 6.079], [8.734, 1.918, 10.509], [3.85, 4.76, 8.446], [9.77, 8.526, 11.604], [3.65, 9.512, 9.963], [5.597, 7.742, 10.309], [9.474, 7.13, 10.823], [6.465, 2.39, 7.228], [7.603, 2.941, 10.969], [0.174, 6.775, 9.778], [10.314, 5.372, 13.162], [6.45, 4.657, 19.437], [8.789, 7.328, 15.979], [4.936, 0.713, 21.227], [8.428, 1.975, 22.806], [5.66, 4.306, 15.095], [4.922, 6.2, 19.125], [3.047, 3.56, 17.804], [6.674, 3.126, 23.235], [7.339, 0.395, 17.451], [5.143, 6.131, 15.812], [10.174, 4.561, 21.704], [10.2, 10.191, 19.574], [4.935, 5.963, 21.222], [10.181, 0.684, 23.18], [1.424, 0.718, 21.223], [4.93, 7.222, 22.803], [4.826, 10.171, 17.635], [10.474, 7.435, 19.439], [10.183, 8.376, 23.233], [8.431, 8.691, 21.42], [4.933, 8.69, 21.415], [3.278, 4.823, 19.602], [9.936, 2.156, 19.009], [4.929, 1.975, 22.806], [7.035, 2.141, 14.98], [8.767, 6.578, 19.163], [9.792, 3.371, 15.682], [8.517, 0.721, 19.113], [6.666, 9.991, 19.606], [1.425, 1.976, 22.805], [3.316, 2.676, 15.968], [1.425, 3.442, 21.414], [1.427, 7.226, 22.8], [3.162, 10.09, 19.579], [9.362, 10.168, 14.185], [10.094, 3.78, 17.752], [6.684, 0.685, 23.178], [4.928, 3.437, 21.411], [3.177, 5.933, 23.165], [10.181, 9.813, 21.707], [8.424, 5.968, 21.223], [3.176, 4.556, 21.701], [8.425, 3.441, 21.416], [1.419, 5.966, 21.22], [8.538, 8.192, 17.798], [3.057, 2.026, 19.128], [9.933, 4.834, 19.566], [3.261, 8.883, 17.944], [6.686, 7.253, 19.18], [3.178, 8.373, 23.231], [7.779, 3.56, 17.404], [4.921, 1.0, 19.144], [2.032, 7.331, 17.246], [6.678, 5.933, 23.179], [4.992, 7.651, 17.309], [6.678, 8.375, 23.237], [6.606, 8.898, 17.824], [6.684, 9.808, 21.709], [8.436, 0.718, 21.225], [1.241, 0.97, 18.98], [1.559, 6.333, 19.154], [6.676, 4.56, 21.706], [9.664, 0.467, 16.649], [10.176, 3.127, 23.233], [3.178, 0.684, 23.174], [8.43, 7.223, 22.807], [3.177, 3.125, 23.231], [5.18, 2.744, 17.94], [7.162, 6.158, 15.603], [1.43, 8.693, 21.409], [10.174, 5.934, 23.175], [3.181, 9.809, 21.706], [1.241, 6.307, 13.032], [1.375, 4.795, 17.916], [3.267, 10.182, 13.598], [2.406, 9.063, 14.966], [10.331, 10.227, 12.521], [1.828, 6.866, 15.31], [7.946, 0.362, 15.556], [6.903, 2.069, 19.501], [7.915, 4.19, 15.175], [1.31, 0.849, 14.247], [0.665, 10.073, 15.735], [4.398, 5.182, 17.379], [3.315, 7.453, 19.41], [4.725, 0.606, 14.443], [0.369, 3.862, 13.226], [9.565, 5.878, 14.512], [4.939, 2.504, 14.838], [3.731, 6.867, 14.751], [10.581, 8.15, 15.471], [1.864, 10.262, 11.87], [1.306, 3.056, 14.917], [9.497, 5.862, 11.834], [1.82, 4.881, 15.37], [9.246, 5.791, 17.266]]}, "run_times": ["melt and quench of 2 cells with the learned potential PET-MAD, 64 runs (168 atoms): 4,384 to 7,392 s each on 4 vCPUs (AMD EPYC).", "r²SCAN relaxation, 128 runs (168 atoms): 112 to 1,447 s each on 16 vCPUs (AMD EPYC, Intel Xeon).", "HSE06 single point, 4 runs (168 atoms): 461 to 690 s each on 16 vCPUs (AMD EPYC, Intel Xeon)."]}